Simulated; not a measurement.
{"material": "amorphous Pb₅₀Bi₃₀Ba₂₀ oxide", "nominal_atomic_percent": {"Ba": 9.3, "Bi": 13.95, "O": 53.49, "Pb": 23.26}, "how_its_cells_were_made": "The learned potential PET-MAD-S 1.6 cooled 6 melts of about 100 atoms (starting temperature 4200 to 4400 K) at 92 to 98 K/ps, with its pressure corrected to DFT's, to 45% of their starting temperature, and then to 300 K in a few ps. VASP, in r²SCAN+rVV10 without spin, then relaxed each glass's atoms and volume at 0 K. Springs kept the hot anions from pairing. So fast a quench leaves more disorder than a real glass has, and the composition may really crystallise or unmix.", "cell": "Number 1 of 6. One cell's values scatter about the glass's.", "atoms_in_the_cell": {"Ba": 9, "Bi": 14, "O": 53, "Pb": 23}, "structure": {"method": "A learned potential's quench, last relaxed in r²SCAN+rVV10 by our DFT code.", "cubic_cell_side_angstrom": 12.969, "positions_angstrom": {"Ba": [[10.15, 3.29, 7.02], [6.44, 1.74, 8.97], [4.1, 11.95, 10.6], [8.91, 5.83, 9.62], [8.73, 12.41, 2.5], [2.77, 6.01, 0.75], [6.57, 2.38, 4.91], [9.87, 4.01, 2.88], [4.95, 9.29, 1.37]], "Bi": [[11.74, 5.62, 0.1], [10.84, 10.02, 11.73], [5.97, 1.47, 12.85], [12.08, 4.14, 9.95], [5.76, 9.85, 7.76], [3.5, 12.44, 1.82], [3.54, 3.08, 2.45], [0.01, 12.25, 6.9], [1.53, 9.12, 12.21], [8.01, 12.05, 11.71], [5.31, 5.21, 7.89], [10.62, 6.71, 6.15], [0.3, 5.12, 4.12], [5.74, 11.48, 4.32]], "O": [[4.72, 2.63, 11.29], [1.07, 10.37, 6.09], [3.99, 9.67, 6.73], [2.16, 2.96, 0.66], [0.15, 0.3, 0.32], [11.51, 5.57, 8.15], [10.13, 10.27, 3.14], [9.9, 11.37, 0.03], [4.54, 6.83, 9.4], [9.8, 1.43, 4.22], [5.08, 0.14, 3.11], [5.6, 11.9, 7.9], [12.38, 4.9, 2.25], [12.07, 12.13, 4.96], [3.76, 1.16, 8.56], [0.47, 7.17, 4.04], [2.16, 11.07, 12.38], [3.58, 10.69, 2.98], [3.61, 8.3, 12.17], [9.88, 4.98, 0.43], [5.02, 9.75, 9.7], [0.19, 10.02, 3.2], [9.17, 7.53, 4.61], [4.75, 6.86, 2.5], [6.92, 10.33, 2.95], [11.76, 1.33, 6.62], [12.06, 11.47, 10.88], [12.46, 9.96, 0.26], [2.98, 5.04, 11.42], [12.47, 3.79, 12.18], [2.41, 4.79, 3.06], [8.14, 1.8, 6.93], [4.84, 11.83, 0.41], [11.47, 6.0, 10.81], [8.86, 5.81, 6.91], [5.19, 3.24, 6.93], [4.74, 4.02, 1.04], [9.52, 11.01, 9.95], [7.34, 12.79, 4.66], [10.13, 3.47, 9.92], [7.95, 0.54, 0.34], [7.29, 3.01, 12.09], [10.02, 8.09, 8.91], [6.22, 0.28, 11.15], [5.04, 4.24, 3.73], [11.12, 5.02, 5.02], [8.97, 0.62, 10.67], [7.86, 4.58, 4.17], [3.41, 4.49, 8.56], [11.49, 11.11, 7.8], [6.58, 4.48, 9.37], [2.41, 11.45, 8.59], [1.61, 8.31, 1.17]], "Pb": [[5.42, 8.04, 10.96], [2.48, 6.17, 9.66], [11.97, 1.32, 4.46], [6.32, 5.25, 2.12], [0.88, 12.64, 11.38], [3.87, 6.03, 4.33], [9.41, 2.38, 12.09], [12.55, 8.19, 2.11], [12.09, 7.49, 9.19], [12.06, 11.66, 1.62], [10.81, 12.82, 9.52], [9.09, 0.08, 6.05], [9.52, 10.0, 8.0], [2.08, 9.36, 4.27], [2.56, 2.91, 11.32], [5.69, 4.58, 11.56], [3.6, 12.48, 7.06], [11.6, 9.96, 4.85], [8.69, 8.75, 2.76], [7.41, 6.35, 5.29], [0.04, 2.44, 1.03], [2.1, 9.45, 7.88], [3.06, 2.73, 7.23]]}}, "density": {"method": "The volume that VASP's r²SCAN+rVV10 gave after the learned potential's quench.", "known_error": "It was 4% from the measured density (root mean square) in 45 oxide glasses and dense films.", "g_per_cm3": 7.44}, "thermal_conductivity": {"method": "Calculated by the harmonic theory of Allen and Feldman, in r²SCAN+rVV10 without spin, by our plane-wave PAW DFT code. That relaxed the cell's atoms again at its volume, to 0.003 eV/Å, and found its force constants by perturbation theory, at 500 eV and Γ. They were interpolated to 4×4×4 wavevectors, with the long-ranged forces of the Born charges. A mode's diffusivity sums its couplings to the others by the heat flux, and we gave that sum's delta function a Gaussian's standard deviation of 0.56 meV, which is four spacings of the lower half of the modes. The modes have Bose–Einstein statistics, and the structure is frozen at every temperature. Anharmonicity, the long free paths of sound waves, any electrons' heat and a film's interfaces are left out.", "known_error": "It usually reads low, and it failed its check on films. For about 55 bulk oxide glasses at room temperature, it gave a median 0.8 of the measured value, and 0.65 to 1.1 for eight in ten. About a quarter of those were measured as diffusivities, which we multiplied by our own heat capacities. For 19 oxide and nitride films the median was 0.8 too, but that range was 0.5 to 1.6, and it predicted the changes between one laboratory's films no better than assuming none. In–Zn and In–Ga–Zn oxides read 0.45 to 0.75, and no oxide of Hf or Zr could be checked. Other temperatures are nearly unchecked, and the cold values can be much lower still, as Si₃N₄'s was at 100 K.", "cautions": ["Some of these results are doubtful; see the notes after them."], "at_300_k_w_per_m_k": 0.311, "along_x_y_and_z_at_300_k_w_per_m_k": [0.306, 0.333, 0.295], "by_temperature_w_per_m_k": {"100 K": 0.195, "150 K": 0.24, "200 K": 0.274, "250 K": 0.296, "300 K": 0.311, "400 K": 0.33, "500 K": 0.339, "600 K": 0.345}, "notes_on_the_results": {"cautions": ["In this cell, some interpolated modes away from Γ are imaginary, and are left out."]}}, "dielectric_response": {"method": "Perturbation theory in r²SCAN+rVV10 by our DFT code, on a shifted 2×2×2 mesh, with the ions' part from the harmonic modes at Γ. One soft mode can dominate that part in a cell.", "known_error": "These weren't themselves checked against measurements. In 356 oxide cells both constants were a median 2% above those of a method in VASP, whose static constant erred by about 25% against measured oxides. That one was 1.6 to 1.8 times too high for five of nine films with much La or Zr, and only 0.4 to 0.6 of the four highest measured constants, those of Nb₂O₅, SrTa₂O₆, LaLuO₃ and a bismuth borate.", "electronic_dielectric_constant": 4.7, "static_dielectric_constant": 24.0, "mean_born_charges_e": {"Ba": 2.78, "Bi": 3.29, "O": -2.43, "Pb": 2.51}}, "run_times": ["r²SCAN+rVV10 relaxation, perturbation theory with a field and Allen–Feldman sums in our DFT code (99 atoms): 2,182 s on 16 vCPUs (AMD EPYC)."]}